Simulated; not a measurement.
{"material": "P-3m1 Ta₂C(0001) on P6₃/mmc Ta₃AlC₂(0001)", "family": "joints between two conductors", "design": {"substrate": "Ta3AlC2", "film": "Ta2C", "fit": 1}, "method": "One abrupt interface between two stoichiometric slabs in vacuum, at 0 K, with the film strained to the substrate. Indices are on the axes of each space group's standard setting. Each crystal was relaxed beforehand in r²SCAN+rVV10 in VASP. The learned potential PET-MAD ranked its faces and endings, and with D3 chose the arrangement, and but for magnetic metals and some other magnets set the film's thinning and inner displacements and each slab's far face, which DFT holds as they are. r²SCAN+rVV10 in our DFT code (PAW, 480 eV, dipole correction) relaxed up to 6 Å on each side of the interface, and the same atoms of each slab alone, for up to three pairs of endings. The values are those of the pair with the highest work of separation less the cost of its two cuts, which is the potential's less what the bare slabs gain in DFT.", "check_against_measurements": {"summary": "The works were compared with published values for 30 pairs. The 6 pairs of solid elements, whose values rest on estimated surface energies, were 0.27 J/m² off (root mean square), but the 24 of a metal on a carbide, nitride or boride, mostly measured as liquid drops and then raised by 28% (the median by which the solid metals' calculated surface energies exceed their liquids' measured surface tensions), were 1.3 J/m² too high on average, and their differences hardly beat predicting none (1.15 against 1.26 J/m²). The work functions of 41 faces, nearly all of elements, were 0.31 eV off, and 0.11 eV too low on average. Works between other compounds, and the distance, are unchecked. About a fifth of the library was added after this comparison: most of its magnets, ordered alloys and semimetals, every crystal of over 24 atoms, and those with Pr, Nd or a noble gas.", "properties": {"work of separation": {"bar": "missed, with an error in a change of 1.18 J/m², against a bar of 0.45 and 1.44 for predicting no change", "least_change_taken_as_resolved": "1.45 J/m²"}, "contact potential": {"bar": "missed, with an error in a change of 0.41 eV, against a bar of 0.30 and 0.82 for predicting no change", "least_change_taken_as_resolved": "0.45 eV"}}}, "warnings": ["Nothing tests how far the two crystals would react in time, or whether this interface could be grown. Other faces, endings or oxygen contents can give very different values."], "substrate": {"formula": "Ta3AlC2", "space_group": "P6_3/mmc", "lattice_lengths_A": [3.081, 3.081, 19.154], "face": "(0001)", "cells_in_the_ending": 1, "outer_planes_before_relaxing": "Ta, C at 1.3 Å, Ta at 2.6 Å", "on_the_relaxed_bare_face": "each element's outermost atom lies at a depth of 0.0 Å for Ta, 1.2 Å for C and 7.3 Å for Al", "bare_work_function_eV": 5.09}, "film": {"formula": "Ta2C", "space_group": "P-3m1", "lattice_lengths_A": [3.103, 3.103, 4.935], "face": "(0001)", "cells_in_the_ending": 1, "outer_planes_before_relaxing": "Ta, C at 1.3 Å, Ta at 2.5 Å", "on_the_relaxed_bare_face": "each element's outermost atom lies at a depth of 0.0 Å for Ta and 1.2 Å for C", "note": "The lattice lengths are the unstrained crystal's, and the bare levels the strained film's.", "bare_work_function_eV": 5.06}, "fit": "1 cell of Ta₂C(0001) on 1 of Ta₃AlC₂(0001), with [2-1-10] along [11-20], in 8.2 Å² and 21 atoms; the film is strained by −0.7% and −0.7% in the plane and +0.6% along its normal", "values": {"work_of_separation_J_per_m2": 6.87, "shortest_distance_across_A": 2.99, "contact_potential_eV": -0.03}, "standard_errors": {}, "definitions": {"work_of_separation_J_per_m2": "The energy to part the interface into two relaxed slabs, with the film still strained.", "shortest_distance_across_A": "The shortest distance between an atom of the substrate and one of the film.", "contact_potential_eV": "The film's work function less the substrate's, on the bare faces that join."}, "search": ["the learned potential PET-MAD, with D3's dispersion, relaxed 32 placings of 2 pairs of endings, and has a work of separation of 7.04 J/m² for this one", "Ta₃AlC₂ ends, before relaxing and in one cell of its face, in Ta, C at 1.3 Å, Ta at 2.6 Å", "Ta₂C ends, before relaxing and in one cell of its face, in Ta, C at 1.3 Å, Ta at 2.5 Å"], "other_endings": [], "bonding": "shortest distance across 2.99 Å (Ta–Ta, the film's atom first); contacts within 1.17 times their covalent radii and 0.7 Å of both atoms' shortest: Ta–Ta 36.5 per nm² at 2.99–3.02 Å", "structure": {"cell_A": [[3.081, 0.0, 0.0], [-1.541, 2.668, 0.0], [0.0, 0.0, 44.8]], "symbols": "Al Ta C Ta C Ta Al Ta C Ta C Ta Ta C Ta Ta C Ta Ta C Ta", "substrate_atoms": 12, "positions_from_the_learned_potential_A": [[1.54, 2.66, 6.55], [-0.0, 1.78, 8.75], [1.54, 0.89, 9.99], [0.0, 0.0, 11.31], [0.0, 1.78, 12.61], [1.54, 0.89, 13.88], [0.0, 0.0, 16.09], [1.54, 0.89, 18.31], [0.0, 1.78, 19.55], [-1.54, 2.67, 20.86], [1.54, 0.89, 22.17], [-0.0, 1.78, 23.43], [-0.0, 1.79, 38.25], [1.54, 0.9, 36.97], [-0.0, 0.01, 35.71], [-0.01, 1.78, 33.29], [1.54, 0.9, 32.03], [3.08, 0.01, 30.76], [-0.0, 1.78, 28.35], [1.54, 0.89, 27.09], [3.08, 0.0, 25.82]], "relaxed_positions_A": [[1.54, 2.66, 6.55], [-0.0, 1.78, 8.75], [1.54, 0.89, 9.99], [0.0, 0.0, 11.31], [0.0, 1.78, 12.61], [1.54, 0.89, 13.88], [0.0, 0.0, 16.09], [1.54, 0.89, 18.31], [-0.0, 1.78, 19.57], [-1.55, 2.67, 20.88], [1.53, 0.89, 22.19], [-0.01, 1.78, 23.45], [-0.05, 1.82, 38.31], [1.49, 0.93, 37.03], [-0.05, 0.04, 35.77], [-0.05, 1.81, 33.36], [1.49, 0.92, 32.09], [3.03, 0.03, 30.83], [-0.03, 1.79, 28.39], [1.51, 0.91, 27.13], [3.05, 0.02, 25.87]], "largest_force_eV_per_A": 0.035}, "run_times": ["structure search with the learned potential PET-MAD and D3 (21 atoms): 74 s on 16 vCPUs (AMD EPYC).", "r²SCAN+rVV10 relaxation of a slab in our DFT code, 3 runs (9 to 21 atoms): 15 to 48 s each on 16 vCPUs (AMD EPYC, Intel Xeon).", "r²SCAN+rVV10 single point of a slab in our DFT code, 3 runs (9 to 21 atoms): 8 to 22 s each on 16 vCPUs (AMD EPYC, Intel Xeon)."]}